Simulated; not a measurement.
{"formula": "Sr2(Cl2)(SeO4)2", "space_group": "C2/m", "property": "refractive index and optical absorption", "method": {"name": "r²SCAN by independent particles, moved to HSE06's gap, without excitons, local fields, phonons or spin–orbit coupling", "program": "dft", "known_error": "In our tests on 54 crystals with direct gaps over 1.2 eV, it missed the refractive index measured below the gap by 3% on average, while Abbe numbers were about a quarter too high, and absorption near the edge was often only half the measured."}, "notes": ["Local fields, which are strong in a molecule or a molecular ion, would lower the index most along its bonds, and can halve the birefringence.", "Coordinates of k are in the reciprocal axes of the conventional cell.", "The remaining notes are on the crystal's structure and ground state.", "The gap in r²SCAN is typically 20 to 30% too narrow, by our tests."], "values": {"refractive_index_at_long_wavelengths": 1.61, "electronic_permittivity": 2.58, "refractive_index_at_589_nm": 1.62, "refractive_index_at_589_nm_by_polarisation": {"along b": 1.57, "perpendicular to the bc plane": 1.6, "along c": 1.69}, "birefringence_at_long_wavelengths": 0.109, "birefringence_at_589_nm": 0.115, "abbe_number": 54, "onset_of_direct_absorption_at_1_per_μm_eV": 4.42, "onset_above_band_gap_eV": 0.32, "onset_of_direct_absorption_at_10_per_μm_eV": 7.56, "direct_absorption_at_589_nm_per_μm": 0, "efficiency_of_an_ideal_solar_cell_0.5_μm_thick_by_direct_absorption_percent": 0.0}, "structure": {"cell": {"a": 11.862, "b": 6.652, "c": 7.065, "beta": 101.02}, "sites": [["Sr", "4i", 0.2042, 0, 0.3101], ["Se", "4i", 0.1386, 0, 0.7507], ["Cl", "4i", 0.4909, 0, 0.8571], ["O", "4i", 0.0022, 0, 0.7542], ["O", "4i", 0.2152, 0, 0.9683], ["O", "8j", 0.1733, 0.1948, 0.6265]], "relaxed_in": "r²SCAN", "starting_structure": "a calculated one from the Alexandria database"}, "ground_state": {"method": "r²SCAN", "program": "dft", "energy_above_hull_meV_per_atom": 88, "magnetic_order": "none"}, "notes_on_the_results": {"notes": ["Every transition is moved up by 1.40 eV, which makes the least direct gap 4.17 eV, as in HSE06. The band gap in HSE06 is 4.10 eV, and without phonons nothing is absorbed between the two.", "The transition across r²SCAN's least direct gap, at the zone-boundary point k = (1, 0, −0.5), is forbidden or nearly so: its Kane energy 2|p|²/m is under 0.01 eV. No transition at that point up to 3.0 eV higher has a mean Kane energy of 1 eV.", "Some polarisation reaches 1 per μm at 4.38 eV, and at 4.49 eV all of them do, a spread of 0.11 eV. The first polarisation lies perpendicular to the bc plane and the last at 44° from c, 48° apart.", "Up to 11 eV, the mean ε₂, smoothed by 0.1 eV, has peaks of 0.11 at 4.6 eV, 0.18 at 5.9 eV, 2.1 at 8.6 eV and 5.7 at 9.7 eV.", "The onsets share the error of HSE06's gap. In our tests on crystals other than halides to which it gave 4 to 6 eV, HSE06 missed 14 measured band gaps by 0.4 eV on average, nearly always too narrow, and 28 edges of absorption by as much, either way."]}, "run_times": {"this_property": ["HSE06 single point with band energies (14 atoms, 36 k-points, bands at 5 k-points): 32 s on 16 vCPUs (Intel Xeon).", "r²SCAN single point with independent-particle optics (14 atoms, 72 k-points, 36-point k-mesh for the optics, 121 bands, k·p interpolation between the k-points): 98 s on 4 vCPUs (Intel Xeon).", "r²SCAN single point with independent-particle optics (14 atoms, 72 k-points, 1 k-point for the optics, 36 empty bands): 40 s on 4 vCPUs (Intel Xeon).", "Together these used 18 vCPU-minutes."]}}